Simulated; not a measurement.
{"property": "core-level binding energies and their shifts (XPS)", "surface": "α-quartz SiO₂(0001) with 9.7 geminal silanols per nm²", "species": "Al(NMe2)3 (tris(dimethylamido)aluminium), after a reaction on the surface. It has become C6H20AlN3 (with H2 from the slab, bonded to the surface's O). Within the slab 3 O–H bonds opened and 1 O–H bond formed.", "structure_from": "r²SCAN+rVV10 in our DFT code relaxed it, after a search with a learned potential. That search was for the whole adsorbate and met this product on the way, so other products may lie lower, and the barrier to it wasn't calculated. In that functional it lies at -2.54 eV from the clean slab and the free adsorbate.", "series": ["Core levels of the products of the adsorption of compounds of Al on α-quartz SiO₂(0001) with 9.7 geminal silanols per nm², changing the ligands", "Core levels of the products of the adsorption of Al(NMe2)3 on hydroxylated SiO₂, changing its form and face"], "slab": "The slab was cut from the bulk crystal, with five planes of Si. Its lowest layers are held at the bulk's places, and their cut bonds are capped with OH. Its top was annealed with the learned potential PET-MAD-S 1.6, and r²SCAN+rVV10 then chose among several forms. Here its cell has 35 Si, 84 O, 46 H, Al, 6 C and 3 N in all, on 1.44 nm², which makes 0.70 of the added species per nm².", "definition": "A binding energy is the energy that takes one electron out of that atom's core shell, with the other electrons relaxed and the nuclei held, as in the main line of an X-ray photoelectron spectrum (XPS). It counts from the clean face's vacuum level, with the substrate's own lines held where they are on the clean face, as spectra are aligned in practice. A measured spectrum counts from the sample's Fermi level, and so lies several eV lower, so it's the distances between the lines here, the substrate's included, that compare with one. A shift is this line less the other, so that a positive one is a higher binding energy. Its initial-state part is the change in the depth of the shell's Kohn–Sham level without a hole, and its final-state part is the rest, which is negative where the hole is better screened. Satellites, multiplets and vibrations are left out.", "method": "Plane-wave PAW DFT in VASP 6.6.1, in r²SCAN, HSE06 and PBEsol, all on that one structure, with a cutoff of 450 eV, real-space projectors, Gaussian smearing of 0.05 eV, the Γ point, and the Coulomb kernel cut off across the vacuum. The PAW files are Si_GW, O, H, Al_GW, C and N_GW. Each energy is the difference of two self-consistent total energies, with and without the hole (ΔSCF). The hole is spherical and has no spin, and the rest of the core is frozen. The runs have no spin. The electron leaves the slab. Our own classical correction turns the thin slab, with a hole in every cell, into a thick solid with one hole. It treats the hole as a charge in a layered dielectric (after Komsa and Pasquarello, Phys. Rev. Lett. 110, 095505, 2013), whose permittivity is the slab's own answer to a field in r²SCAN. With a hole the bands' fillings are held, with few or no empty bands, so VASP's warnings of too few bands and of their order are expected. The energy is minimised until a step gains under 3 meV, or for at most 16 steps (twice, if those still gain over 30), in PBEsol from the ground state's orbitals, and then in each other functional from the last one's. That aims at the state which grows out of the ground state, though where the hole pulls an empty level down, electrons can drift into it. Charges are Bader's, from critic2, and count the hole's own. They're only a rough guide to a shift, since a hole makes its atom's basin swell, and the border between two atoms of one element moves easily. So a species' gain of Bader electrons overstates what the hole draws from the slab, most of all where its atom is bonded to the surface. A bond here is a distance within about 0.4 Å of the sum of two covalent radii. For H that is 0.3 Å, so a line's fragment may be named without an H that bridges to the surface.", "scale": "The calculation gives only differences, so each functional is made to match one measured line of each element, which no shift depends on: Al 2p3/2 at 72.7 eV from the Fermi level in aluminium (as given by Preobrajenski et al., 2021), with HSE06 made to match r²SCAN on AlCl3 gas instead; N 1s at 405.52 eV in NH3 gas (as given by Jana and Herbert, 2023); C 1s at 290.84 eV in CH4 gas (as given by Wang and Chong, 2025); O 1s at 539.9 eV in H2O gas (as given by Ozaki et al., 2016); Si 2p3/2 at 107.1 eV in SiH4 gas (our estimate from the 107.3 eV that Ozaki et al., 2016 give for Si 2p, which we take for the doublet's centre). ", "known_errors": "Our lab check was on OH, water and small molecules on oxides, half of them on TiO₂. r²SCAN missed 14 measured shifts between two lines of one element in one sample by 0.30 eV on average, or 11% of their mean size (HSE06 by 0.31 eV and PBEsol by 0.29 eV), and by 1.1 at most, and had the right sign in 14 of the 14 of 0.2 eV or more. It missed 4 distances between lines of unlike elements by 0.34 eV on average, or 0.16% (HSE06 by 0.26 eV and PBEsol by 0.53 eV), and by 0.5 at most. That met our own marks. It had no case like this one, with such a species on this sort of substrate, so these values' errors may be larger. The scale of Al is set in a metallic crystal, and carries over to other materials less well. On such scales r²SCAN's binding energies of gases were off from measurements by -0.1 to +0.1 eV for Sn, -1.2 to -0.3 eV for Ti, -1.1 to -0.3 eV for Cr, +0.3 to +0.4 eV for Fe and +0.2 to +0.9 eV for Co (at most 0.3%), and no other element was tested. A distance between such a line and another element's has that error too, and shifts between like compounds should be surer. On the molecules by which we chose the PAW files, r²SCAN's shifts differed on average from those of all-electron PySCF, whose whole core relaxes, by 0.15 eV for Al (6%; 6 molecules; 0.09 eV in the final-state part alone), 0.04 eV for N (1%; 8 molecules; 0.02 eV in the final-state part alone), 0.05 eV for C (1%; 10 molecules; 0.03 eV in the final-state part alone), 0.03 eV for O (2%; 8 molecules; 0.05 eV in the final-state part alone) and 0.18 eV for Si (7%; 6 molecules; 0.11 eV in the final-state part alone). In tests on a few insulators and semiconductors, a line moved by 0.03 eV on average and 0.16 at most with the holes twice as far apart, at the same coverage (21 holes, in PBEsol); by 0.03 eV on average and 0.10 at most with a thicker slab (9 holes, in PBEsol); by 0.01 eV on average and 0.08 at most with a finer k-mesh (15 holes, in PBEsol); by 0.03 eV on average and 0.13 at most with a cutoff of 600 eV and exact projectors (9 holes, in r²SCAN). Between our thin slabs of one compound, the distance of the substrate's own lines from each other varies by up to about 0.4 eV (0.7 in SrTiO₃). No shift of a surface species from a free molecule was checked against measurements, and such a one also has the error of the face's vacuum level. The lines are for this coverage, and include the field of the species in the other cells. In three PBEsol tests outside metals, a quarter of the coverage moved a line by 0.14 to 0.37 eV, or 14 to 27% of the species' change to the vacuum level. A line also depends on its structure: bonds 0.02 Å shorter moved one molecule's Hf 4f by 0.22 eV.", "substrate": {"about": "Its own lines are of a hole on one atom near the clean slab's middle, which is only 5 Å under its outermost atoms, moved by their initial-state shifts to the mean of that element's atoms there.", "binding_energy_eV": {"Si 2p3/2": {"r²SCAN": 108.69, "HSE06": 108.74, "PBEsol": 108.44}, "O 1s": {"r²SCAN": 538.0, "HSE06": 537.98, "PBEsol": 537.98}}, "electronic_permittivity_in_the_slab's_middle_in_r²SCAN": 2.4, "change_of_the_vacuum_level_from_the_clean_face's_in_r²SCAN_eV": -1.52}, "lines": [{"line": "Al 2p3/2", "atom": "Al1", "which_is": "Al in C6H20AlN3, bonded to 3 N, and to O of the surface", "atoms_like_it_with_itself": 1, "bond_lengths_ang": {"N": [1.78, 1.98, 1.99], "surface O": [1.71]}, "height_over_the_clean_face's_outermost_heavy_atom_ang": 1.7, "binding_energy_eV": {"r²SCAN": 80.21, "HSE06": 80.21, "PBEsol": 80.0}, "shifts": [{"from": "free Al(NMe2)3's Al bonded to 3 N", "eV": {"r²SCAN": 1.53, "HSE06": 1.52, "PBEsol": 1.44}, "initial-state_part_in_r²SCAN_eV": 2.06, "final-state_part_in_r²SCAN_eV": -0.53}], "in_r²SCAN": {"bader_charge_without_and_with_the_hole_e": [2.43, 2.79], "species'_gain_of_bader_electrons_with_the_hole": 0.17, "correction_for_the_hole's_images_already_included_eV": 2.63}}, {"line": "N 1s", "atom": "N2", "which_is": "N in C6H20AlN3, bonded to H, 2 C and Al", "atoms_like_it_with_itself": 1, "bond_lengths_ang": {"H": [1.05], "C": [1.48, 1.48], "Al": [1.99]}, "hydrogen_bonds": ["donated to O, 1.73 Å from the H"], "height_over_the_clean_face's_outermost_heavy_atom_ang": 2.3, "binding_energy_eV": {"r²SCAN": 406.49, "HSE06": 406.6, "PBEsol": 406.5}, "shifts": [{"from": "free Al(NMe2)3's N bonded to 2 C and Al", "eV": {"r²SCAN": 3.06, "HSE06": 3.15, "PBEsol": 2.9}, "initial-state_part_in_r²SCAN_eV": 3.46, "final-state_part_in_r²SCAN_eV": -0.4}], "in_r²SCAN": {"bader_charge_without_and_with_the_hole_e": [-1.36, -1.28], "species'_gain_of_bader_electrons_with_the_hole": 0.12, "correction_for_the_hole's_images_already_included_eV": 2.66}}, {"line": "N 1s", "atom": "N3", "which_is": "N in C6H20AlN3, bonded to H, 2 C and Al", "atoms_like_it_with_itself": 1, "bond_lengths_ang": {"H": [1.02], "C": [1.48, 1.49], "Al": [1.98]}, "hydrogen_bonds": ["donated to O, 2.12 Å from the H"], "height_over_the_clean_face's_outermost_heavy_atom_ang": 2.0, "binding_energy_eV": {"r²SCAN": 407.11, "HSE06": 407.22, "PBEsol": 407.1}, "shifts": [{"from": "free Al(NMe2)3's N bonded to 2 C and Al", "eV": {"r²SCAN": 3.68, "HSE06": 3.77, "PBEsol": 3.5}, "initial-state_part_in_r²SCAN_eV": 3.98, "final-state_part_in_r²SCAN_eV": -0.3}], "in_r²SCAN": {"bader_charge_without_and_with_the_hole_e": [-1.34, -1.28], "species'_gain_of_bader_electrons_with_the_hole": 0.09, "correction_for_the_hole's_images_already_included_eV": 2.64}}, {"line": "C 1s", "atom": "C4", "which_is": "C in C6H20AlN3, bonded to 3 H and N", "atoms_like_it_with_itself": 1, "bond_lengths_ang": {"H": [1.09, 1.1, 1.1], "N": [1.45]}, "height_over_the_clean_face's_outermost_heavy_atom_ang": 2.2, "binding_energy_eV": {"r²SCAN": 291.18, "HSE06": 291.21, "PBEsol": 291.12}, "shifts": [{"from": "free Al(NMe2)3's C bonded to 3 H and N", "eV": {"r²SCAN": 0.13, "HSE06": 0.15, "PBEsol": 0.08}, "initial-state_part_in_r²SCAN_eV": 0.81, "final-state_part_in_r²SCAN_eV": -0.68}], "in_r²SCAN": {"bader_charge_without_and_with_the_hole_e": [0.39, -0.76], "species'_gain_of_bader_electrons_with_the_hole": 0.06, "correction_for_the_hole's_images_already_included_eV": 2.66}}, {"line": "C 1s", "atom": "C5", "which_is": "C in C6H20AlN3, bonded to 3 H and N", "atoms_like_it_with_itself": 5, "bond_lengths_ang": {"H": [1.09, 1.09, 1.09], "N": [1.48]}, "height_over_the_clean_face's_outermost_heavy_atom_ang": 2.1, "binding_energy_eV": {"r²SCAN": 292.26, "HSE06": 292.32, "PBEsol": 292.14}, "shifts": [{"from": "free Al(NMe2)3's C bonded to 3 H and N", "eV": {"r²SCAN": 1.21, "HSE06": 1.26, "PBEsol": 1.11}, "initial-state_part_in_r²SCAN_eV": 1.95, "final-state_part_in_r²SCAN_eV": -0.74}], "in_r²SCAN": {"bader_charge_without_and_with_the_hole_e": [0.32, -0.78], "species'_gain_of_bader_electrons_with_the_hole": 0.08, "range_of_the_like_atoms'_initial-state_shifts_from_this_one_eV": [-0.52, 0.42], "correction_for_the_hole's_images_already_included_eV": 2.64}}, {"line": "N 1s", "atom": "N6", "which_is": "N in C6H20AlN3, bonded to 2 C and Al", "atoms_like_it_with_itself": 1, "bond_lengths_ang": {"C": [1.44, 1.45], "Al": [1.78]}, "height_over_the_clean_face's_outermost_heavy_atom_ang": 2.7, "binding_energy_eV": {"r²SCAN": 403.85, "HSE06": 403.9, "PBEsol": 403.98}, "shifts": [{"from": "free Al(NMe2)3's N bonded to 2 C and Al", "eV": {"r²SCAN": 0.42, "HSE06": 0.45, "PBEsol": 0.38}, "initial-state_part_in_r²SCAN_eV": 0.9, "final-state_part_in_r²SCAN_eV": -0.48}], "in_r²SCAN": {"bader_charge_without_and_with_the_hole_e": [-1.52, -1.31], "species'_gain_of_bader_electrons_with_the_hole": 0.08, "correction_for_the_hole's_images_already_included_eV": 2.71}}, {"line": "O 1s", "atom": "O7", "which_is": "surface O bonded to Si, and to Al of the species", "atoms_like_it_with_itself": 1, "bond_lengths_ang": {"Si": [1.61], "species Al": [1.71]}, "height_over_the_clean_face's_outermost_heavy_atom_ang": 0.0, "binding_energy_eV": {"r²SCAN": 537.18, "HSE06": 537.13, "PBEsol": 537.18}, "shifts": [{"from": "the substrate's own line", "eV": {"r²SCAN": -0.83, "HSE06": -0.85, "PBEsol": -0.8}, "initial-state_part_in_r²SCAN_eV": -0.68, "final-state_part_in_r²SCAN_eV": -0.15}], "in_r²SCAN": {"bader_charge_without_and_with_the_hole_e": [-1.62, -0.89], "correction_for_the_hole's_images_already_included_eV": 2.48}}, {"line": "O 1s", "atom": "O8", "which_is": "surface O bonded to Si", "atoms_like_it_with_itself": 1, "bond_lengths_ang": {"Si": [1.58]}, "hydrogen_bonds": ["accepted from O, 1.34 Å from the H", "accepted from O, 1.71 Å from the H"], "height_over_the_clean_face's_outermost_heavy_atom_ang": -0.2, "binding_energy_eV": {"r²SCAN": 535.98, "HSE06": 535.91, "PBEsol": 536.09}, "shifts": [{"from": "the substrate's own line", "eV": {"r²SCAN": -2.03, "HSE06": -2.07, "PBEsol": -1.89}, "initial-state_part_in_r²SCAN_eV": -1.69, "final-state_part_in_r²SCAN_eV": -0.34}], "in_r²SCAN": {"bader_charge_without_and_with_the_hole_e": [-1.52, -0.85], "correction_for_the_hole's_images_already_included_eV": 2.41}}], "agreement_of_the_functionals": {"shifts_whose_sign_they_agree_on": 7, "shifts_whose_sign_they_disagree_on": 0, "other_shifts_within_0.1_eV_of_zero_in_one_or_more": 1, "their_mean_span": "0.14 eV, or 9% of the shifts' mean size"}, "clean_face's_top_atoms'_binding_energies_in_r²SCAN_eV": ["O bonded to H and Si, 0.3 Å deep: 538.32", "O bonded to 2 Si, 1.5 Å deep: 538.17", "O bonded to 2 Si, 2.3 Å deep: 538.12"], "structure": {"about": "In Å, with z along the outward normal. The atoms with lines are numbered, and the rest of the species and the slab's nearest atoms follow.", "cell_ang": [[12.878, 0.0, 0.0], [-6.439, 11.153, 0.0], [0.0, 0.0, 25.0]], "atoms": ["Al1 0.00 0.00 0.00", "N2 -0.02 1.90 0.59", "N3 1.81 -0.77 0.24", "C4 -2.47 -1.29 0.50", "C5 1.13 2.81 0.34", "N6 -1.19 -0.85 1.01", "O7 -0.17 0.18 -1.70", "O8 -0.55 4.89 -1.93", "H -0.70 2.20 -0.15", "H 2.19 -0.71 -0.71", "C 2.80 -0.06 1.10", "C 1.77 -2.21 0.61", "H 3.73 -0.62 1.12", "H 3.00 0.92 0.68", "H 2.40 0.03 2.11", "H 0.98 -2.71 0.06", "H 1.56 -2.30 1.67", "H 2.74 -2.67 0.39", "C -0.63 2.18 1.91", "H 1.85 2.74 1.16", "H 0.79 3.84 0.25", "H 1.62 2.53 -0.59", "H -0.88 3.24 1.98", "H -1.53 1.58 2.02", "H 0.07 1.92 2.70", "C -0.99 -1.22 2.39", "H -2.59 -0.96 -0.54", "H -3.30 -0.87 1.07", "H -2.57 -2.39 0.51", "H -0.04 -0.84 2.77", "H -1.00 -2.31 2.54", "H -1.78 -0.81 3.04", "H -0.96 3.62 -1.88", "Si -1.32 6.05 -2.68", "Si -0.57 1.41 -2.66", "H 1.13 5.19 -1.86", "O -1.21 2.57 -1.76", "O -3.39 11.90 -1.98", "O -0.50 -2.94 -1.57", "H -2.83 13.55 -1.86", "H -4.19 12.16 -2.50", "O -0.16 7.06 -3.24", "H -1.45 -2.89 -1.75", "O 0.87 1.91 -3.32", "O -1.96 9.69 -1.76", "O -2.95 -1.02 -3.20", "O -1.48 0.99 -3.93", "O 2.12 5.37 -1.79", "O -2.53 14.48 -1.86", "H -2.13 8.72 -1.85", "O -2.28 5.63 -3.95", "O -2.31 7.02 -1.76", "Si -2.40 10.85 -2.79", "O -5.15 -1.10 -1.74", "H -3.25 6.78 -1.83", "O -3.50 -3.23 -2.12"]}, "run_times": ["the ground state of a slab in VASP, in PBEsol and then r²SCAN and then HSE06, with its answer to a field (175 atoms): 2,306 s on 16 vCPUs (AMD EPYC).", "a core hole of a slab in VASP, in PBEsol and then r²SCAN and then HSE06, 8 runs (175 atoms): 1,011 to 2,485 s each on 16 vCPUs (AMD EPYC, Intel Xeon)."]}